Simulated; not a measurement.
{"formula": "Cr", "space_group": "Im-3m", "property": "sound speeds, the Debye temperature, and rough estimates of the thermal conductivity", "method": {"name": "Christoffel's equation for sound, starting from the crystal as relaxed in RPBE", "program": "dft", "run_in": "RPBE", "by_quantity": ["Debye temperature, longitudinal speed of sound, transverse speed of sound: RPBE, from the elastic constants"], "in_general": "The elastic constants, from strained cells in the ground state's own method, give the speeds and the Debye temperature. Cahill's model gives the conductivity of a glass, and Slack's formula a rough one for the crystal, with no scattering calculated and the anharmonicity guessed from Poisson's ratio. In our test on 51 measured crystals, with r²SCAN's elastic constants, Slack's was typically off by a factor of 2.6, either way. The ground state's own program gives the stresses. Our own scripts fit the elastic constants to them, and apply the published formulas."}, "structure": {"cell": {"a": 2.906}, "sites": [["Cr", "2a", 0, 0, 0]], "relaxed_in": "RPBE", "starting_structure": "a measured one from the Crystallography Open Database"}, "values": {"longitudinal_sound_speed_of_a_polycrystal_in_km/s": 6.51, "shear_sound_speed_of_a_polycrystal_in_km/s": 4.12, "Debye_mean_of_the_sound_speeds_in_km/s": 4.49, "highest_sound_speed_in_any_direction_in_km/s": 7.22, "lowest_sound_speed_in_any_direction_in_km/s": 3.65, "acoustic_impedance_of_a_polycrystal_in_MRayl": 45.8, "Debye_temperature_from_the_elastic_constants_in_K": 580, "least_lattice_thermal_conductivity_at_300_K_by_Cahill's_model_in_W/(m_K)": 1.27, "lattice_thermal_conductivity_at_300_K_by_Slack's_formula_in_W/(m_K)": null}, "notes_on_the_results": {"notes": ["Sound, from the elastic constants by the DFT code's RPBE: in a polycrystal 6.51 km/s lengthwise and 4.12 in shear, from a bulk modulus of 139 GPa, a shear modulus of 120 GPa and a density of 7.04 g/cm³. Its acoustic impedance is 45.8 MRayl.", "The three waves' speeds in km/s are 7.22, 3.65 and 3.65 along a. Over all directions they range from 3.65 to 7.22.", "Debye temperature: 580 K, from a mean speed of 4.49 km/s, which is over the single crystal's directions and weights the slowest waves most.", "Cahill's model gives 1.27 W/(m K) at 300 K for the conductivity that its lattice would have as a glass, which is roughly the least that it could have.", "In RPBE it is a metal, whose electrons carry and scatter heat, so Slack's estimate is left out."]}, "run_times": {"this_calculation": ["RPBE relaxation in a fixed cell for the elastic constants, 2 runs (2 atoms, 28×28×28 k-mesh, spin-polarised, 1 step): 10 to 11 s each on 16 vCPUs (AMD EPYC).", "RPBE relaxation in a fixed cell for the elastic constants (2 atoms, 28×28×28 k-mesh, spin-polarised, 1 step): 10 s on 4 vCPUs (Intel Xeon).", "Together these used 6.3 vCPU-minutes."]}}